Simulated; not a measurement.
{"formula": "Rb4HCl3", "space_group": "Cmmm", "property": "electric field gradients and quadrupole couplings", "method": {"name": "r²SCAN+rVV10", "program": "dft", "known_error": "In our tests on 74 crystals, 83 quadrupole couplings of various elements lay typically 10% from the measured ones, and within 25% four times in five, though small ones can be far off."}, "notes": ["The gradients are for atoms at rest. Vzz is the tensor's principal value of largest size. A coupling is the size of eQVzz/h, for the isotope's tabulated quadrupole moment Q (Stone, IAEA, INDC(NDS)-0833, 2021). A site's number counts its element's sites in the structure's order.", "Our tests had no ²H.", "The remaining notes are on the crystal's structure and ground state.", "The gap in r²SCAN+rVV10 is typically 20 to 30% too narrow, by our tests."], "caution": "Some of these results are doubtful; see the notes after them.", "structure": {"cell": {"a": 9.123, "b": 12.885, "c": 4.554}, "sites": [["Rb", "4g", 0.2622, 0, 0], ["Rb", "4j", 0, 0.257, 0.5], ["H", "2c", 0.5, 0, 0.5], ["Cl", "2d", 0, 0, 0.5], ["Cl", "4e", 0.25, 0.25, 0]], "relaxed_in": "r²SCAN+rVV10", "starting_structure": "a calculated one from the Alexandria database"}, "values": {"sites": {"Rb1": {"Vzz_1e21_V_per_m2": -1.01, "asymmetry": 0.15, "isotope": "87Rb", "quadrupole_coupling_size_MHz": 3.25, "highest_NQR_line_MHz": 1.63}, "Rb2": {"Vzz_1e21_V_per_m2": 0.99, "asymmetry": 0.12, "isotope": "87Rb", "quadrupole_coupling_size_MHz": 3.19, "highest_NQR_line_MHz": 1.6}, "H": {"Vzz_1e21_V_per_m2": -0.006, "asymmetry": 0.3, "isotope": "2H", "quadrupole_coupling_size_MHz": 0.0004, "highest_NQR_line_MHz": 0.0003}, "Cl1": {"Vzz_1e21_V_per_m2": -0.3, "asymmetry": 0.81, "Vzz_axis": "along c", "isotope": "35Cl", "quadrupole_coupling_size_MHz": 0.587, "highest_NQR_line_MHz": 0.324}, "Cl2": {"Vzz_1e21_V_per_m2": 0.32, "asymmetry": 0.94, "Vzz_axis": "at 44° to its shortest bond (to Rb)", "isotope": "35Cl", "quadrupole_coupling_size_MHz": 0.631, "highest_NQR_line_MHz": 0.359}}}, "ground_state": {"method": "r²SCAN+rVV10", "program": "dft", "energy_above_hull_meV_per_atom": 15, "magnetic_order": "none"}, "notes_on_the_results": {"notes": ["By Löwdin's projections, Cl1's p orbital along the axis of Vzz holds 1.94 electrons, and the two across it 1.94 each on average; Cl2's p orbital along the axis of Vzz holds 1.94 electrons, and the two across it 1.94 each on average. These counts move charge from anions to cations, so they compare only between sites with like neighbours, and to about 0.03 electron. In our tests an imbalance of under 0.2 electron followed the gradient poorly.", "Where the asymmetry is near 1, Vzz's sign and axis say little."]}, "run_times": {"this_property": ["r²SCAN+rVV10 single point with electric field gradients (8 atoms, 128 k-points): 12 s on 4 vCPUs (Intel Xeon).", "r²SCAN+rVV10 single point (8 atoms, 128 k-points): 17 s on 4 vCPUs (Intel Xeon).", "Together these used 1.9 vCPU-minutes."]}}